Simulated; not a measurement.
{"material": "amorphous SiO₂/largely crystalline HfO₂ with an oxide layer of 50% Al and 50% Mg, at 3.6×10¹⁴ cations/cm²", "family": "thinner and thicker dipole layers between amorphous silica and largely crystalline hafnia", "design": {"dopant": "Mg", "codopant": "Al", "share": 50, "cations": 4}, "added_cations_1e14_per_cm2": {"Al": 1.81, "Mg": 1.81}, "method": "Learned potentials made this structure. NEP89 quenched the two films, and PET-MAD relaxed them, and then, with every mass set to 25 u, melted the middle of the stack at 5000 K, held it at 3200 K for 4.5 ps, cooled it to 1400 K in 9 ps and then to 100 K, and relaxed it. r²SCAN at 500 eV (PAW, Γ point, dipole correction) then relaxed it for up to 12 steps, towards 0.12 eV/Å. Atoms tagged 0 stayed where the potentials put them, and those tagged 2 moved as one body. The undoped stacks' and crystalline oxides' values were calculated beforehand in the DFT code, with the same PAW files. A threshold shift is the vacuum step of a blank, which is the same stack with a layer of HfO₂, less this stack's. The blank's layer has as many cations as this one. What HSE06 adds to the blank is taken from a blank with eight. No cell was tested for whether bonds still join the silica to the hafnia.", "check_against_measurements": "At this dose the method failed its check. With La, Al and Y, mean shifts from the blank were 0.165 V off, where predicting no shift gives 0.166, though the three came out in the measured order. From the stack with no layer, which wasn't the check's zero, they were 0.05 V off. The measured values were interpolated or scaled from other doses, and the other elements and quantities are unchecked at this one. Measured with Al alone, in other stacks: +40 mV for each 10¹⁴/cm² (Suarez-Segovia et al., IEEE Electron Device Letters), and +0.12 V for 0.56 nm of its oxide (Zheng et al., IEEE Transactions on Electron Devices, 2022). Measured with Mg alone, in other stacks: −0.2 V (Ritzenthaler et al., ICICDT 2015) and −0.5 V (Sato et al., VLSI Symposium 2008), both at unknown doses.", "limits": "There is no silicon channel, gate metal or fixed charge, and the layer was put at the interface by hand. The potentials have no explicit long-range electrostatics. PET-MAD's energies favour large dipoles more than r²SCAN's do, so it probably exaggerates differences between layers. The slab's free faces can set its gap. The melt's height is fixed by an assumed volume for each oxide, which the added thickness mostly repeats.", "note": "This is one small glass. Its step scatters from glass to glass by 0.6 to 1.2 V, depending on the layer, so only the mean of many is a prediction. A state's shares are as the DFT code divides it among the atoms, and another division would give other shares.", "zero_of_the_shifts": "The blank only adds HfO₂ to HfO₂, which should shift nothing, yet its vacuum step lies 0.21 ± 0.05 V from that of the stack with no layer, for an unknown cause. So the zero of these shifts is unsure by about that much, and those from the blank were mostly more negative than the measured ones. This layer's mean shift is negative from the blank and positive from the stack with no layer, so the calculation doesn't show which way it moves a threshold.", "threshold_shift_of_all_cells_V": {"mean": -0.054, "standard_error": 0.075, "cells": 126, "mean_from_the_stack_with_no_layer": 0.156}, "r2SCAN": {"vacuum_step_hafnia_less_silica_eV": -1.316, "slab_gap_eV": 4.321, "highest_filled_state_shares": {"Si": 0.0, "O": 0.94, "Hf": 0.06, "Al": 0.0, "Mg": 0.0}, "lowest_empty_state_shares": {"Si": 0.0, "O": 0.4, "Hf": 0.6, "Al": 0.0, "Mg": 0.0}, "threshold_shift_V": 0.155, "largest_force_left_eV_per_angstrom": 0.087, "dopants": {"Al": {"effective_coordination_number": 4.02, "oxygen_bond_angstrom": 1.807, "share_of_its_oxygens_on_Si": 0.22, "share_of_its_oxygens_on_Hf": 0.78}, "Mg": {"effective_coordination_number": 4.3, "oxygen_bond_angstrom": 1.991, "share_of_its_oxygens_on_Si": 0.25, "share_of_its_oxygens_on_Hf": 0.62}}, "Si_O_Si_bridges": 43, "oxygens_on_one_Si": 10, "O_O_bonds": 0}, "structure_from_the_learned_potentials": {"cell_angstrom": [10.5, 10.5, 28.0], "elements": "Si Si O O Si O O Si O Si Si Si O O O O Si Si O O O O Si O O O O O Si O Si O O O O O Si O Si O Si O O O O O O O O O Si O Si Si Si Si O Si O O O O O Si Si O O O O O O Si O Hf O Hf O O O O O O O O O Hf O Hf Hf O O O O O O Hf Hf O Hf Hf O O O O O O Hf Hf O Hf Hf Hf O O Hf O Hf O O Hf O Hf O O Hf Hf O Hf O O O O O O Hf O O O O Hf O Hf O O Al Al O O O Mg O Mg O", "tags": "011000010001101000101101010110100101011010111000000101110001111011010101222121111121211212211212111121122221112122212222222212112221112211221111111111111", "positions_angstrom": [[4.136, 7.156, 6.604], [9.079, 9.198, 12.771], [7.567, 2.066, 10.876], [8.192, 3.64, 8.922], [0.783, 10.255, 6.256], [3.46, 0.611, 9.288], [5.888, 6.121, 8.823], [4.566, 6.193, 11.974], [10.328, 5.417, 8.201], [1.398, 2.364, 6.75], [1.23, 7.497, 6.175], [7.087, 6.838, 13.624], [10.466, 8.507, 12.195], [1.045, 3.868, 6.326], [2.512, 2.854, 10.276], [9.166, 0.664, 9.121], [3.33, 0.616, 7.681], [4.938, 7.411, 9.22], [6.12, 6.288, 12.448], [4.761, 0.127, 7.142], [2.82, 3.249, 14.816], [8.151, 5.654, 13.937], [5.347, 4.935, 7.801], [1.789, 0.269, 15.296], [4.253, 4.158, 8.71], [7.948, 8.099, 13.054], [7.31, 9.97, 7.357], [1.267, 6.738, 10.308], [0.013, 7.123, 11.306], [4.71, 5.647, 6.485], [8.545, 3.266, 10.47], [0.608, 2.029, 8.131], [0.932, 1.259, 5.621], [1.045, 0.63, 10.349], [3.703, 7.352, 8.163], [4.088, 4.839, 11.241], [5.804, 9.42, 7.426], [4.951, 2.481, 10.796], [9.254, 4.896, 13.025], [8.168, 1.87, 6.976], [10.473, 1.508, 9.518], [9.794, 10.191, 6.852], [5.947, 0.333, 11.909], [7.59, 1.694, 13.518], [9.615, 9.929, 14.115], [0.265, 6.257, 5.732], [1.03, 7.616, 7.805], [5.348, 8.243, 6.357], [2.071, 10.156, 7.274], [5.714, 8.797, 8.929], [7.937, 3.423, 7.349], [10.08, 2.75, 10.456], [8.584, 0.428, 7.6], [2.54, 1.218, 10.461], [3.958, 3.627, 10.215], [1.326, 6.638, 16.633], [6.418, 3.913, 7.172], [10.377, 4.962, 6.639], [2.784, 7.264, 5.747], [4.452, 7.33, 10.784], [8.518, 10.323, 11.787], [8.497, 4.321, 11.696], [2.297, 4.047, 18.853], [0.256, 6.779, 8.97], [4.737, 1.405, 12.01], [10.299, 5.969, 12.393], [2.973, 2.084, 7.051], [9.523, 7.289, 9.959], [0.846, 8.879, 5.405], [10.053, 3.937, 14.071], [8.918, 4.305, 6.394], [7.436, 0.995, 12.062], [3.522, 0.352, 22.531], [10.142, 7.35, 21.067], [6.008, 2.1, 20.767], [8.986, 5.448, 18.396], [6.006, 5.6, 20.774], [5.704, 3.942, 15.331], [10.222, 3.488, 18.873], [7.04, 0.184, 15.588], [4.783, 5.687, 16.787], [1.118, 7.628, 15.442], [0.757, 9.098, 20.775], [2.442, 5.452, 16.348], [0.754, 5.601, 20.781], [1.662, 2.278, 18.851], [0.046, 5.61, 16.948], [2.229, 2.101, 22.159], [5.832, 7.469, 16.881], [8.77, 3.849, 22.536], [8.731, 2.106, 20.572], [7.257, 6.112, 17.616], [10.076, 0.582, 18.906], [3.484, 2.107, 20.575], [9.488, 1.665, 16.267], [10.142, 3.85, 21.064], [5.921, 0.201, 17.39], [3.243, 0.761, 11.841], [6.303, 4.241, 17.411], [8.514, 2.2, 18.364], [6.007, 9.099, 20.772], [4.618, 7.335, 18.891], [8.612, 3.993, 16.789], [3.482, 9.098, 20.579], [3.52, 3.85, 22.534], [8.728, 5.599, 20.579], [2.228, 5.599, 22.164], [3.31, 9.146, 18.471], [7.042, 8.825, 17.649], [8.813, 9.267, 18.457], [2.228, 9.098, 22.162], [3.456, 5.577, 18.417], [8.771, 0.353, 22.526], [8.769, 7.35, 22.537], [7.477, 9.098, 22.16], [9.609, 7.382, 18.898], [10.145, 0.35, 21.059], [6.329, 3.849, 22.585], [3.479, 5.599, 20.577], [7.479, 2.101, 22.156], [3.519, 7.349, 22.532], [4.895, 0.351, 21.061], [6.332, 0.352, 22.585], [1.079, 3.848, 22.591], [3.854, 4.86, 14.968], [7.477, 5.599, 22.162], [6.301, 7.257, 14.966], [6.112, 1.994, 14.92], [1.082, 0.351, 22.585], [1.079, 7.352, 22.595], [6.329, 7.35, 22.588], [4.494, 1.272, 16.079], [4.711, 0.116, 18.975], [2.131, 0.247, 18.312], [4.891, 3.85, 21.06], [8.731, 9.096, 20.577], [7.603, 3.898, 18.996], [4.904, 4.138, 18.835], [0.757, 2.102, 20.772], [4.892, 7.348, 21.061], [7.543, 0.453, 18.662], [10.354, 3.59, 15.985], [2.077, 7.324, 17.98], [1.436, 2.367, 16.837], [2.799, 1.659, 15.593], [8.788, 0.169, 15.506], [4.533, 9.066, 16.862], [4.805, 2.078, 13.452], [6.669, 2.229, 17.136], [0.635, 0.386, 16.947], [3.756, 6.109, 13.394], [0.976, 9.24, 14.519], [9.632, 9.6, 16.678]]}, "structure_after_r2SCAN": {"cell_angstrom": [10.5, 10.5, 28.0], "elements": "Si Si O O Si O O Si O Si Si Si O O O O Si Si O O O O Si O O O O O Si O Si O O O O O Si O Si O Si O O O O O O O O O Si O Si Si Si Si O Si O O O O O Si Si O O O O O O Si O Hf O Hf O O O O O O O O O Hf O Hf Hf O O O O O O Hf Hf O Hf Hf O O O O O O Hf Hf O Hf Hf Hf O O Hf O Hf O O Hf O Hf O O Hf Hf O Hf O O O O O O Hf O O O O Hf O Hf O O Al Al O O O Mg O Mg O", "tags": "011000010001101000101101010110100101011010111000000101110001111011010101222121111121211212211212111121122221112122212222222212112221112211221111111111111", "positions_angstrom": [[4.136, 7.156, 6.604], [9.151, 9.286, 12.625], [7.602, 2.241, 11.023], [8.192, 3.64, 8.922], [0.783, 10.255, 6.256], [3.46, 0.611, 9.288], [5.888, 6.121, 8.823], [4.597, 6.218, 11.921], [10.328, 5.417, 8.201], [1.398, 2.364, 6.75], [1.23, 7.497, 6.175], [7.129, 6.984, 13.504], [10.575, 8.629, 12.092], [1.045, 3.868, 6.326], [2.565, 2.874, 10.338], [9.166, 0.664, 9.121], [3.33, 0.616, 7.681], [4.938, 7.411, 9.22], [6.14, 6.38, 12.379], [4.761, 0.127, 7.142], [2.805, 3.344, 14.58], [8.177, 5.797, 13.854], [5.347, 4.935, 7.801], [1.71, 0.433, 15.142], [4.253, 4.158, 8.71], [8.019, 8.172, 12.824], [7.31, 9.97, 7.357], [1.304, 6.732, 10.273], [0.094, 7.201, 11.28], [4.71, 5.647, 6.485], [8.597, 3.361, 10.468], [0.608, 2.029, 8.131], [0.932, 1.259, 5.621], [1.07, 0.669, 10.381], [3.703, 7.352, 8.163], [4.269, 4.785, 11.257], [5.804, 9.42, 7.426], [5.033, 2.403, 10.587], [9.298, 5.05, 12.958], [8.168, 1.87, 6.976], [10.48, 1.509, 9.524], [9.794, 10.191, 6.852], [6.069, 0.375, 11.937], [7.791, 1.611, 13.61], [9.609, 10.028, 13.976], [0.265, 6.257, 5.732], [1.03, 7.616, 7.805], [5.348, 8.243, 6.357], [2.071, 10.156, 7.274], [5.714, 8.797, 8.929], [7.937, 3.423, 7.349], [10.099, 2.769, 10.446], [8.584, 0.428, 7.6], [2.578, 1.235, 10.484], [4.023, 3.61, 10.205], [1.231, 6.804, 16.431], [6.418, 3.913, 7.172], [10.377, 4.962, 6.639], [2.784, 7.264, 5.747], [4.4, 7.333, 10.746], [8.624, 10.431, 11.643], [8.604, 4.53, 11.576], [2.183, 4.239, 18.682], [0.256, 6.779, 8.97], [4.857, 1.447, 11.897], [10.394, 6.116, 12.428], [2.973, 2.084, 7.051], [9.557, 7.331, 9.964], [0.846, 8.879, 5.405], [10.047, 4.031, 13.967], [8.918, 4.305, 6.394], [7.551, 1.054, 12.091], [3.398, 0.57, 22.336], [10.017, 7.568, 20.872], [5.884, 2.319, 20.572], [8.862, 5.674, 18.206], [5.881, 5.818, 20.58], [5.624, 4.111, 15.197], [10.126, 3.677, 18.64], [6.922, 0.319, 15.496], [4.662, 5.898, 16.59], [1.061, 7.782, 15.227], [0.632, 9.316, 20.58], [2.295, 5.561, 16.161], [0.63, 5.819, 20.586], [1.553, 2.459, 18.675], [-0.076, 5.834, 16.768], [2.104, 2.319, 21.964], [5.732, 7.67, 16.691], [8.646, 4.067, 22.341], [8.607, 2.324, 20.377], [7.135, 6.319, 17.443], [9.989, 0.815, 18.713], [3.36, 2.325, 20.38], [9.382, 1.887, 16.107], [10.017, 4.068, 20.869], [5.838, 0.367, 17.258], [3.362, 0.778, 11.829], [6.209, 4.447, 17.246], [8.407, 2.394, 18.187], [5.882, 9.317, 20.577], [4.498, 7.537, 18.704], [8.487, 4.216, 16.605], [3.358, 9.316, 20.384], [3.395, 4.068, 22.339], [8.604, 5.817, 20.384], [2.103, 5.817, 21.969], [3.202, 9.339, 18.277], [6.916, 8.995, 17.541], [8.708, 9.474, 18.248], [2.103, 9.317, 21.968], [3.34, 5.768, 18.238], [8.646, 0.571, 22.331], [8.644, 7.568, 22.342], [7.352, 9.316, 21.965], [9.505, 7.599, 18.709], [10.02, 0.568, 20.864], [6.205, 4.067, 22.39], [3.355, 5.817, 20.382], [7.354, 2.319, 21.961], [3.395, 7.567, 22.337], [4.77, 0.569, 20.866], [6.207, 0.57, 22.39], [0.955, 4.066, 22.396], [3.764, 4.975, 14.827], [7.352, 5.817, 21.967], [6.348, 7.493, 14.811], [6.06, 2.155, 14.83], [0.957, 0.569, 22.39], [0.954, 7.57, 22.4], [6.204, 7.569, 22.393], [4.424, 1.442, 15.874], [4.573, 0.32, 18.793], [2.02, 0.433, 18.109], [4.766, 4.068, 20.865], [8.606, 9.314, 20.382], [7.506, 4.109, 18.82], [4.789, 4.348, 18.648], [0.632, 2.32, 20.577], [4.767, 7.566, 20.866], [7.445, 0.644, 18.518], [10.271, 3.792, 15.895], [1.979, 7.505, 17.761], [1.373, 2.555, 16.648], [2.714, 1.814, 15.433], [8.667, 0.446, 15.21], [4.434, 9.26, 16.678], [4.984, 2.339, 13.212], [6.569, 2.418, 16.99], [0.501, 0.587, 16.752], [3.714, 6.226, 13.281], [0.978, 9.402, 14.32], [9.467, 9.857, 16.476]]}, "run_times": ["melt and quench of 2 cells with the learned potential PET-MAD, 64 runs (153 atoms): 1,910 to 5,342 s each on 4 vCPUs (AMD EPYC, Intel Xeon).", "r²SCAN relaxation, 128 runs (153 atoms): 105 to 599 s each on 16 vCPUs (AMD EPYC, Intel Xeon).", "HSE06 single point, 3 runs (153 atoms): 315 to 392 s each on 16 vCPUs (AMD EPYC)."]}